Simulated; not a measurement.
{"formula": "Cs2Fe(CO3)2", "space_group": "C2/m", "property": "relaxed structure and formation energy", "method": {"name": "r²SCAN+U (U = 2.5 eV on Fe)", "program": "dft", "known_error": "On oxides and halides with a U in our tests, it missed measured formation enthalpies by 0.03 eV per atom and volumes by 1% on average. Its competing phases and elements may have used any of our builds. Put on one zero, their energies agreed within 0.13 meV per atom in nine of ten, but about one magnetic run in fifty ended in another state."}, "notes": ["The hull is built from a list of measured and predicted phases of these elements, in the same method. Most of those were relaxed by a learned potential and then loosely by DFT, which in a few left the potential's cell as it was.", "The energies of the metals with a U, and of O₂, F₂ and Cl₂, each have a shift that is fitted to measured formation enthalpies.", "A label such as O1 counts that element's sites, in the structure's order.", "The formation energy is relative to bcc Cs, Fe's fitted energy, graphite and O₂'s fitted energy.", "Our list of phases has no other structure of this formula, so none was compared.", "Its gap is called direct or indirect in the zone of the magnetic cell, which is twice as large as the crystal's primitive cell and folds its bands.", "In our tests on oxides, the gap in r²SCAN with a U missed measured ones by 0.5 eV on average, and was about as often too wide as too narrow.", "r²SCAN+U can choose the wrong magnetic order, or give one to a crystal that really has none.", "With a U, an order of the d orbitals can distort a crystal far more than it really does."], "caution": "Some of these results are doubtful; see the notes after them.", "structure": {"cell": {"a": 9.209, "b": 5.428, "c": 7.545, "beta": 115.13}, "sites": [["Cs", "4i", 0.2207, 0, 0.6478], ["Fe", "2a", 0, 0, 0], ["C", "4i", 0.3812, 0, 0.169], ["O", "4i", 0.2453, 0, 0.1838], ["O", "8j", 0.0498, 0.2936, 0.8303]], "relaxed_in": "r²SCAN+U (U = 2.5 eV on Fe)", "before_relaxation": {"source": "a calculated one from the Open Quantum Materials Database", "space_group": "R-3m", "cell": {"a": 5.359, "c": 19.977}, "sites": [["Cs", "6c", 0, 0, 0.2133], ["Fe", "3a", 0, 0, 0], ["C", "6c", 0, 0, 0.3914], ["O", "18h", 0.1401, 0.8599, 0.6066]]}}, "values": {"formation_energy_eV_per_atom": -1.751, "energy_above_hull_meV_per_atom": 47, "band_gap_eV": 3.23, "gap_is_direct": true, "least_direct_gap_eV": 3.23, "density_g_per_cm3": 4.3, "volume_Å3_per_atom": 15.52, "magnetic_order": "antiferromagnetic", "kind_of_order_is_decided_in_this_method": true, "net_moment_μB_per_formula_unit": 0.0, "dimensions_of_bonding": 3, "is_polar": false, "nearest_neighbours_Å": {"C–O": 1.29, "Fe–O": 2.09, "Cs–O": 2.96}, "neighbours": {"Cs": "11 O (6 at 2.96 to 2.97 and 5 at 3.60 to 3.76 Å), 4 C (1 at 3.32, 2 at 3.36 and 1 at 3.57 Å) and 3 Cs (2 at 3.69 and 1 at 3.71 Å) [1 more O at 3.95 Å]", "Fe": "6 O (2 at 2.09 and 4 at 2.21 Å) [FeO₆ octahedron]", "C": "3 O (2 at 1.29 and 1 at 1.30 Å) and 4 Cs (1 at 3.32, 2 at 3.36 and 1 at 3.57 Å)", "O1": "1 C at 1.30 Å, 1 Fe at 2.09 Å (C–O–Fe 139°) and 3 Cs (2 at 2.96 and 1 at 3.60 Å)", "O2": "1 C at 1.29 Å, 1 Fe at 2.21 Å (C–O–Fe 148°) and 4 Cs (1 at 2.96, 1 at 2.97 and 2 at 3.76 Å)"}, "shortest_distances_of_other_pairs_Å": {"Cs–Fe": 3.9}, "lowest_mixture_of_other_formulas": [{"formula": "Cs2CO3", "space_group": "P2_1/c", "share_of_atoms": 0.545, "formation_energy_eV_per_atom": -1.956, "structure_is_from": "the Materials Project"}, {"formula": "FeCO3", "space_group": "C2/c", "share_of_atoms": 0.455, "formation_energy_eV_per_atom": -1.61, "structure_is_from": "the Materials Project"}], "energy_above_that_mixture_meV_per_atom": 47}, "notes_on_the_results": {"notes": ["DFT reaches this structure both by itself and after a learned potential has taken the relaxation's first steps. No distortion of lower symmetry was looked for, except any that an order of spins or orbitals brings, so the crystal may be unstable against one.", "The crystal's relaxation began in space group R-3m with 11 atoms in the primitive cell, and didn't keep that symmetry.", "Through its 6 O, Fe shares corners with 6 C. Through its 3 O, C shares corners with 3 Fe. That count leaves out Cs.", "The strongest bonds, judged by their lengths, form a three-dimensional network, which would be layers without the Cs–O bonds of 3.60 Å or more.", "Occupations of the d shells' natural orbitals, out of 1 for each spin, with U = 2.5 eV on Fe: Fe, majority 1.00 × 3, 0.99 × 2 and minority 0.99, 0.09, 0.06, 0.04, 0.03.", "The electrons with a U may settle in several states, and this is the lowest that a search found in this cell. The orbitals with a U have less symmetry than the starting structure, and the atoms were free to follow."]}, "run_times": {"relaxation_and_ground_state": ["The learned potential PET-OMat, first guess at the structure, which DFT may not use (11 atoms): 10 s on 4 vCPUs (AMD EPYC).", "r²SCAN+U single point, 19 runs: from 7 s (11 atoms, 49 k-points, spin-polarised) to 36 s (11 atoms, 75 k-points, spin-polarised) on 4 vCPUs (Intel Xeon), summing to 5.0 min.", "r²SCAN+U single point, 2 runs (22 atoms, 24 k-points, spin-polarised, light settings): 7 to 10 s each on 16 vCPUs (Intel Xeon).", "r²SCAN+U search for the lowest filling of the orbitals, 5 runs (spin-polarised, light settings): from 17 s (11 atoms, 18 k-points) to 2.6 min (22 atoms, 8 k-points) on 4 vCPUs (Intel Xeon), summing to 4.8 min.", "r²SCAN+U relaxation, 2 runs (11 atoms, 49 k-points, spin-polarised): 18 s (6 steps) and 51 s (10 steps) on 4 vCPUs (Intel Xeon).", "r²SCAN+U relaxation, 5 runs (spin-polarised): from 15 s (11 atoms, 60 k-points, 6 steps) to 2.6 min (22 atoms, 120 k-points, 11 steps) on 16 vCPUs (Intel Xeon), summing to 4.3 min.", "r²SCAN+U single point with band energies, 2 runs (22 atoms, 120 k-points, spin-polarised): 63 s (bands at 45 k-points) and 71 s (bands at 110 k-points) on 16 vCPUs (Intel Xeon).", "Together these used 2.6 vCPU-hours."]}}